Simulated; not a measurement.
{"formula": "PrScO3", "space_group": "Pnma", "property": "the band gap in LAK, TASK, mTASK or HLE17, semilocal stand-ins for a hybrid", "method": {"name": "a meta-GGA made for gaps, starting from the crystal as relaxed in r²SCAN", "program": "VASP 6.6.1", "settings": {"functional": "mTASK"}, "run_in": "mTASK", "in_general": "Each meta-GGA is self-consistent on the ground state's structure and magnetic order, without spin–orbit coupling. In our tests against measured gaps, mean errors for s–p semiconductors and wide-gap insulators were: TASK +0.1 and −0.5 eV, mTASK +0.4 and +0.5, LAK −0.2 and −2.4, HLE17 −0.3 and −1.7, and r²SCAN −0.6 and −2.5. All were low for oxides with empty d shells, and TASK averaged −0.7 in oxides and fluorides. VASP gives the levels, and our own scripts find the band edges. Any check in GPAW calls Libxc through a wrapper of our own for LAK and HLE17, and makes some of its PAW files afresh.", "caveats": ["Our PAW files hold the 4f electrons of Pr in the core, as those of a trivalent ion, so its 4f moments and levels are left out unless a method treats that shell by name."]}, "values": {"band_gap_in_mTASK_in_eV": 5.88, "excess_of_the_least_direct_gap_over_the_band_gap_in_mTASK_in_eV": 0}, "structure": {"cell": {"a": 5.812, "b": 8.054, "c": 5.618}, "sites": [["Pr", "4c", 0.0536, 0.25, 0.4855], ["Sc", "4a", 0, 0, 0], ["O", "4c", 0.4638, 0.25, 0.603], ["O", "8d", 0.2023, 0.5548, 0.7017]], "relaxed_in": "r²SCAN", "starting_structure": "a measured one from the Crystallography Open Database"}, "notes_on_the_results": {"notes": ["Band gap in mTASK, by VASP, on the structure that r²SCAN gave: 5.88 eV, direct, at Γ.", "Band gap in r²SCAN itself, by our DFT code in the ground state: 4.88 eV, direct, at Γ."]}, "run_times": {"this_calculation": ["VASP, mTASK ground state and band-edge search (20 atoms, 36 k-points): 13 min on 16 vCPUs (AMD EPYC)."]}}